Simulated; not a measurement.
{"formula": "Ge3SeS2", "space_group": "P2_1/m", "property": "point defect", "of": {"defect": "Ge vacancy", "site": ["Ge", "2e", 0.255, 0.25, 0.4931]}, "method": {"name": "r²SCAN+rVV10 supercell at one k-point, searched from several starting structures in PBEsol, corrected for its size, and set against HSE06's band edges", "program": "VASP 6.6.1, with our DFT code for the band edges and the permittivity, and pydefect 0.10.1 for the correction"}, "notes": ["Charges from +2 to −2 were calculated, in a supercell of 72 atoms whose images lie 11.6 Å apart. There, at one mean-value k-point, away from Γ, VASP relaxed 33 defect structures with PBEsol, and then, with r²SCAN+rVV10, the best at each charge that the defect held. A relaxation stops, often at its first step in the second functional, once it is predicted to gain under 4 meV more in the first or 8 meV in the second, and that gain is counted. One that runs out of steps may have up to 50 meV left. The size correction (after Kumagai and Oba) uses a static permittivity of 18 to 32 by axis. Of three sites it is on the one that is lowest at a charge of −2, by 0.16 and 0.25 eV in PBEsol. Its other charges were started only there, and on another site its levels may differ.", "At a charge of 0 or above, the vacancy's holes can bond the anions around it in many ways. So further starting structures brought those anions together, or moved one towards the empty site. The most promising new structures, if any, were also relaxed in r²SCAN+rVV10, and count where it finds them clearly lower. A still lower one isn't ruled out."], "caution": "Some of these results are doubtful; see the notes after them.", "values": {"host_band_gap_eV": 0.9, "stable_charges": [0, -1, -2], "transition_levels": [{"charges": "0/-1", "above_valence_band_eV": 0.02, "below_conduction_band_eV": 0.88, "kind": "shallow acceptor"}, {"charges": "-1/-2", "above_valence_band_eV": 0.07, "below_conduction_band_eV": 0.83, "kind": "shallow acceptor"}], "formation_energy_with_fermi_level_at_valence_band_top_eV": {"0": 0.29, "-1": 0.31, "-2": 0.38}, "formation_energy_with_fermi_level_in_mid_gap_eV": -0.52, "growth_for_these_energies": {"favours_the_defect": "most", "chemical_potentials_from_elements_at_0_K_eV": {"Ge": 0.0}, "in_equilibrium_with": ["the phases into which the crystal would decompose, in its place", "elemental Ge"]}}, "structure": {"cell": {"a": 5.785, "b": 3.664, "c": 12.435, "beta": 98.87}, "sites": [["Ge", "2e", 0.1215, 0.25, 0.1519], ["Ge", "2e", 0.255, 0.25, 0.4931], ["Ge", "2e", 0.3393, 0.25, 0.8312], ["Se", "2e", 0.5227, 0.25, 0.2841], ["S", "2e", 0.7333, 0.25, 0.9491], ["S", "2e", 0.9478, 0.25, 0.6117]], "relaxed_in": "r²SCAN+rVV10", "starting_structure": "a calculated one from the Alexandria database"}, "ground_state": {"method": "r²SCAN+rVV10", "program": "our DFT code", "energy_above_hull_meV_per_atom": 64, "magnetic_order": "none"}, "notes_on_the_results": {"notes": ["Aligned by the mean electrostatic potential, HSE06's valence-band top lies 0.14 eV below r²SCAN+rVV10's, and its conduction-band bottom 0.19 eV above r²SCAN+rVV10's, whose gap is 0.57 eV with the supercell's settings. Unless it is said below, a deep level stays put while those edges move, so its depth changes by that edge's shift.", "The level (0/−1) is shallow: no deeper state of its hole was found by a search that began in PBEsol, and a hydrogen-like model with a calculated band mass of 0.74 free-electron masses binds it by roughly 0.017 eV. The level (−1/−2) is shallow: no deeper state of its hole was found by a search that began in PBEsol, and a hydrogen-like model with a calculated band mass of 0.74 free-electron masses binds it by roughly 0.069 eV.", "At a charge of −2, its 3 nearest S (at first 2.44 to 2.48 Å away) move by up to 0.3 Å outwards.", "These energies put the crystal 64 meV per atom above its competing phases of other formulas, so it is taken as level with them, which narrows the chemical potentials' range or fixes them.", "With the Fermi level at the valence-band top, the formation energy is 2.51 eV at a charge of +2 and 2.69 eV at +1. By these runs those charges are never stable, and in a larger cell the defect may not keep them.", "With the Fermi level less than 0.71 eV below the conduction-band bottom its energy is below zero, so it would form until it had pushed the Fermi level back. No growth is in equilibrium with so unstable a crystal. Its own atoms' chemical potentials are on average 0.06 eV higher than those that are used, and one element's may be many times that, which would shift the formation energies, but not the levels.", "The remaining notes are on the crystal's structure and ground state.", "At its size, the gap in r²SCAN+rVV10 is typically 20 to 40% too narrow, by our tests, and can be under half the real one."], "on_the_method": {"known_error": "This sort of defect wasn't checked systematically, but donors' levels deeper than 0.1 eV were 0.4 eV from measured ones on average, and anion vacancies' 0.6 eV; formation energies were 0.5 eV off for Schottky and Frenkel pairs, nearly all in halides, and a like calculation of neutral oxygen vacancies was 0.8 eV off."}}, "run_times": {"this_property": ["Our DFT code, r²SCAN single point, 2 runs (12 atoms): 9 s (40 k-points) and 20 s (144 k-points) on 4 vCPUs (AMD EPYC).", "Our DFT code, r²SCAN single point with band energies (12 atoms, 100 k-points, bands at 148 k-points): 15 s on 16 vCPUs (AMD EPYC).", "Our DFT code, r²SCAN single point with band energies, 2 runs (12 atoms, 100 k-points): 17 s (bands at 22 k-points) and 17 s (bands at 30 k-points) on 4 vCPUs (AMD EPYC).", "Our DFT code, HSE06 single point with band energies (12 atoms, 70 k-points, bands at 6 k-points): 3.4 min on 16 vCPUs (AMD EPYC).", "Our DFT code, r²SCAN single point with band energies (12 atoms, 70 k-points, bands at 4 k-points): 19 s on 4 vCPUs (AMD EPYC).", "Our DFT code, r²SCAN DFPT Γ-point phonons, permittivity and Born charges with their ground state (12 atoms, 100 k-points, further k-points of its own for the field's response): 1.7 min on 16 vCPUs (AMD EPYC).", "pydefect, finite-size charge corrections, 26 runs: 2 to 3 s each on 4 vCPUs, summing to 62 s.", "Its runs, timed or not, include those on the perfect crystal, and any on an element, but not those behind its hull of competing phases."]}}